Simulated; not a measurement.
{"material": "P6₃/mmc La(0001) on P6₃/mmc Pm(0001)", "family": "joints between two conductors", "design": {"substrate": "Pm", "film": "La", "fit": 1}, "method": "One abrupt interface between two stoichiometric slabs in vacuum, at 0 K, with the film strained to the substrate. Indices are on the axes of each space group's standard setting. Each crystal was relaxed beforehand in r²SCAN+rVV10 in VASP. The learned potential PET-MAD ranked its faces and endings, and with D3 chose the arrangement, and but for magnetic metals and some other magnets set the film's thinning and inner displacements and each slab's far face, which DFT holds as they are. r²SCAN+rVV10 in our DFT code (PAW, 480 eV, dipole correction) relaxed up to 6 Å on each side of the interface, and the same atoms of each slab alone, for up to three pairs of endings. The values are those of the pair with the highest work of separation less the cost of its two cuts, which is the potential's less what the bare slabs gain in DFT.", "check_against_measurements": {"summary": "The works were compared with published values for 30 pairs. The 6 pairs of solid elements, whose values rest on estimated surface energies, were 0.27 J/m² off (root mean square), but the 24 of a metal on a carbide, nitride or boride, mostly measured as liquid drops and then raised by 28% (the median by which the solid metals' calculated surface energies exceed their liquids' measured surface tensions), were 1.3 J/m² too high on average, and their differences hardly beat predicting none (1.15 against 1.26 J/m²). The work functions of 41 faces, nearly all of elements, were 0.31 eV off, and 0.11 eV too low on average. Works between other compounds, and the distance, are unchecked. About a fifth of the library was added after this comparison: most of its magnets, ordered alloys and semimetals, every crystal of over 24 atoms, and those with Pr, Nd or a noble gas.", "properties": {"work of separation": {"bar": "missed, with an error in a change of 1.18 J/m², against a bar of 0.45 and 1.44 for predicting no change", "least_change_taken_as_resolved": "1.45 J/m²"}, "contact potential": {"bar": "missed, with an error in a change of 0.41 eV, against a bar of 0.30 and 0.82 for predicting no change", "least_change_taken_as_resolved": "0.45 eV"}}}, "warnings": ["The 4f electrons of Pm are held in the core, as for a trivalent atom, by pslibrary's PAW files with an added f projector that was set by agreement with VASP.", "Nothing tests how far the two crystals would react in time, or whether this interface could be grown. Other faces, endings or oxygen contents can give very different values."], "caution": "Some of these results are doubtful; see the notes after them.", "substrate": {"formula": "Pm", "space_group": "P6_3/mmc", "lattice_lengths_A": [3.66, 3.66, 11.747], "face": "(0001)", "cells_in_the_ending": 1, "outer_planes_before_relaxing": "Pm, Pm at 2.9 Å", "bare_work_function_eV": 3.36}, "film": {"formula": "La", "space_group": "P6_3/mmc", "lattice_lengths_A": [3.75, 3.75, 11.956], "face": "(0001)", "cells_in_the_ending": 1, "outer_planes_before_relaxing": "La, La at 3.0 Å", "note": "The lattice lengths are the unstrained crystal's, and the bare levels the strained film's.", "bare_work_function_eV": 3.4}, "fit": "1 cell of La(0001) on 1 of Pm(0001), with [2-1-10] along [11-20], in 11.6 Å² and 8 atoms; the film is strained by −2.4% and −2.4% in the plane and +3.4% along its normal", "values": {"work_of_separation_J_per_m2": 1.95, "shortest_distance_across_A": 3.67, "contact_potential_eV": 0.04}, "standard_errors": {}, "definitions": {"work_of_separation_J_per_m2": "The energy to part the interface into two relaxed slabs, with the film still strained.", "shortest_distance_across_A": "The shortest distance between an atom of the substrate and one of the film.", "contact_potential_eV": "The film's work function less the substrate's, on the bare faces that join."}, "search": ["the learned potential PET-MAD, with D3's dispersion, relaxed 32 placings, and has a work of separation of 1.83 J/m² for this one", "Pm ends, before relaxing and in one cell of its face, in Pm, Pm at 2.9 Å", "La ends, before relaxing and in one cell of its face, in La, La at 3.0 Å", "the potential has no spin, and was given La in place of Pm"], "other_endings": [], "bonding": "shortest distance across 3.67 Å (La–Pm, the film's atom first); contacts within 1.17 times their covalent radii and 0.7 Å of both atoms' shortest: La–Pm 25.9 per nm² at 3.67–3.74 Å", "structure": {"cell_A": [[3.66, 0.0, 0.0], [-1.83, 3.17, 0.0], [0.0, 0.0, 33.6]], "symbols": "Pm Pm Pm Pm La La La La", "substrate_atoms": 4, "positions_from_the_learned_potential_A": [[0.02, 2.11, 6.6], [-1.81, 3.16, 9.46], [2.01, 0.8, 12.62], [-0.7, 2.43, 15.28], [0.66, 1.89, 27.0], [-1.16, 2.94, 24.11], [2.02, 1.05, 20.97], [1.12, 2.6, 18.29]], "relaxed_positions_A": [[0.02, 2.11, 6.6], [-1.81, 3.16, 9.46], [1.92, 1.0, 12.46], [0.12, 2.1, 15.39], [0.22, 2.08, 27.33], [-1.61, 3.13, 24.44], [2.02, 1.01, 21.42], [1.91, 3.08, 18.43]], "largest_force_eV_per_A": 0.071}, "notes_on_the_results": {"warnings": ["The joined cell has rearranged, moving an atom of Pm in Pm by 2.2 Å, and another search could end elsewhere."]}, "run_times": ["structure search with the learned potential PET-MAD and D3 (8 atoms): 49 s on 16 vCPUs (AMD EPYC).", "r²SCAN+rVV10 relaxation of a slab in our DFT code, 3 runs (4 to 8 atoms): 47 to 257 s each on 16 vCPUs (AMD EPYC, Intel Xeon).", "r²SCAN+rVV10 single point of a slab in our DFT code, 2 runs (4 to 8 atoms): 19 to 25 s each on 16 vCPUs (AMD EPYC, Intel Xeon).", "r²SCAN+rVV10 relaxation of a slab in our DFT code (4 atoms): 60 s on 16 vCPUs (AMD EPYC).", "r²SCAN+rVV10 single point of a slab in our DFT code (4 atoms): 10 s on 16 vCPUs (Intel Xeon)."]}